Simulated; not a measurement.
{"formula": "BaLa2(Te3O8)(TeO3)2", "space_group": "C2/c", "property": "electric field gradients and quadrupole couplings", "method": {"name": "r²SCAN", "program": "dft", "known_error": "In our tests on 74 crystals, 83 quadrupole couplings of various elements lay typically 10% from the measured ones, and within 25% four times in five, though small ones can be far off."}, "notes": ["The gradients are for atoms at rest. Vzz is the tensor's principal value of largest size. A coupling is the size of eQVzz/h, for the isotope's tabulated quadrupole moment Q (Stone, IAEA, INDC(NDS)-0833, 2021). A site's number counts its element's sites in the structure's order.", "Spin–orbit coupling is left out, which can move the gradients at and beside Te. In our tests it moved some heavy elements' by next to nothing, and Bi's in Bi₂Se₃ by over half.", "The remaining notes are on the crystal's structure and ground state.", "The gap in r²SCAN is typically 20 to 30% too narrow, by our tests."], "caution": "Some of these results are doubtful; see the notes after them.", "structure": {"cell": {"a": 19.132, "b": 6.056, "c": 13.326, "beta": 107.97}, "sites": [["Ba", "4c", 0.25, 0.25, 0], ["La", "8f", 0.1746, 0.2251, 0.6692], ["Te", "4e", 0, 0.7063, 0.25], ["Te", "8f", 0.0541, 0.2521, 0.03], ["Te", "8f", 0.1423, 0.2455, 0.3397], ["O", "8f", 0.0599, 0.0987, 0.7071], ["O", "8f", 0.0647, 0.4639, 0.587], ["O", "8f", 0.0819, 0.2891, 0.9052], ["O", "8f", 0.1489, 0.1621, 0.1087], ["O", "8f", 0.1683, 0.2405, 0.4857], ["O", "8f", 0.2015, 0.4836, 0.3202], ["O", "8f", 0.2118, 0.0307, 0.3291]], "relaxed_in": "r²SCAN", "starting_structure": "a calculated one from the Materials Project"}, "values": {"sites": {"Ba": {"Vzz_1e21_V_per_m2": -10.3, "asymmetry": 0.62, "isotope": "137Ba", "quadrupole_coupling_size_MHz": 58.8, "highest_NQR_line_MHz": 31.2}, "La": {"Vzz_1e21_V_per_m2": 4.19, "asymmetry": 0.96, "Vzz_axis": "at 56° to its shortest bond (to O)", "isotope": "139La", "quadrupole_coupling_size_MHz": 20.9, "highest_NQR_line_MHz": 4.03}, "Te1": {"Vzz_1e21_V_per_m2": -52.8, "asymmetry": 0.82}, "Te2": {"Vzz_1e21_V_per_m2": -47.0, "asymmetry": 0.17}, "Te3": {"Vzz_1e21_V_per_m2": -45.7, "asymmetry": 0.21}, "O1": {"Vzz_1e21_V_per_m2": 11.7, "asymmetry": 0.12, "isotope": "17O", "quadrupole_coupling_size_MHz": 7.23, "highest_NQR_line_MHz": 2.16}, "O2": {"Vzz_1e21_V_per_m2": 10.3, "asymmetry": 0.12, "isotope": "17O", "quadrupole_coupling_size_MHz": 6.35, "highest_NQR_line_MHz": 1.9}, "O3": {"Vzz_1e21_V_per_m2": 10.4, "asymmetry": 0.52, "isotope": "17O", "quadrupole_coupling_size_MHz": 6.46, "highest_NQR_line_MHz": 1.85}, "O4": {"Vzz_1e21_V_per_m2": 10.1, "asymmetry": 0.05, "isotope": "17O", "quadrupole_coupling_size_MHz": 6.25, "highest_NQR_line_MHz": 1.87}, "O5": {"Vzz_1e21_V_per_m2": 10.7, "asymmetry": 0.3, "isotope": "17O", "quadrupole_coupling_size_MHz": 6.61, "highest_NQR_line_MHz": 1.95}, "O6": {"Vzz_1e21_V_per_m2": 9.68, "asymmetry": 0.06, "isotope": "17O", "quadrupole_coupling_size_MHz": 5.99, "highest_NQR_line_MHz": 1.8}, "O7": {"Vzz_1e21_V_per_m2": 10.8, "asymmetry": 0.12, "isotope": "17O", "quadrupole_coupling_size_MHz": 6.66, "highest_NQR_line_MHz": 1.99}}}, "ground_state": {"method": "r²SCAN", "program": "dft", "energy_above_hull_meV_per_atom": 0, "magnetic_order": "none"}, "notes_on_the_results": {"notes": ["Where the asymmetry is near 1, Vzz's sign and axis say little."]}, "run_times": {"this_property": ["r²SCAN single point with electric field gradients (44 atoms, 60 k-points): 26 s on 16 vCPUs (AMD EPYC)."]}}